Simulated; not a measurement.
{"defect": "interstitial C", "place": "0.8 Å into the Si₀.₇₅Ge₀.₂₅ from interface 2, strained Si₀.₇₅Ge₀.₂₅(001) under SiO₂", "stack": "SiO₂ on strained Si₀.₇₅Ge₀.₂₅(001)", "series": ["an interstitial at one place by the interface (at atom O205) in a stack of SiO₂ on strained Si₀.₇₅Ge₀.₂₅(001), by its element"], "model": "The clean cell has 208 atoms and is 10.9 × 10.9 Å in the plane. It repeats 18 Å of Si₀.₇₅Ge₀.₂₅ and 12 Å of amorphous SiO₂, with no vacuum. In the plane the Si₀.₇₅Ge₀.₂₅ has r²SCAN's lattice constant of Si (a = 5.444 Å). The alloy is ordered, but its atoms that bond to the film's anions are all Si, and so are those that bear H. Its band edges are those of a 16-atom cell of another order, which in r²SCAN lay within 0.06 eV (about 10% of the gap) of the mean of six random 64-atom ones. The film is one small, fully bonded network of about 2.2 g/cm³, which stands in for the glass. The channel's atoms with one, two and three bonds to O number 2, 5 and 2 at interface 1, and 2, 5 and 0 at interface 2. The cell has the bonds of a model of SiO₂ on Si(001). That is one of 48 networks that were annealed by switching bonds under a model of springs, with six H atoms on chosen sorts of site. The learned potential PET-MAD relaxed the lowest, and r²SCAN chose among eight for a low energy, a clean gap, a small field in the channel and a usual density. The cell was aged until 47 anneals and pushes with PET-MAD proposed nothing that r²SCAN put 0.01 eV lower. r²SCAN then relaxed its atoms and its period. A real interface has many local structures, and this is only one. The disorder of so small a cell leaves a built-in field of about 0.5 V/nm in the film, in HSE06, which shifts its levels with depth. The alloy's order has two planes of pure Si and two of half Ge in turn, which a trend with depth will follow. The three planes beside interface 2 have no Ge.", "method": "Plane-wave PAW DFT in our DFT code, with waves that fade out about a cutoff of 510 eV and end at 561, the one k-point (¼, ¼, ¼) and 0.01 eV of Gaussian smearing. The meta-GGA r²SCAN and the screened hybrid HSE06 each relaxed all the atoms, at a fixed lattice. The learned potential PET-MAD, which knows no charge, relaxed 80 starts near this site and proposed 21 forms. Rough neutral single points, and then the relaxed states' orbitals, suggested which charges could be stable with the Fermi level between about -1.6 and 2.5 eV on HSE06's scale below. No charge past ±4 was tried, nor past ±2 in a cell that differs from the clean one only by an O atom or an added H. r²SCAN relaxed the likeliest forms, and some that were built by rule, with the charge +2, +1, 0, −1 or −2. In each charge that it held, it also relaxed any new form among the lowest two that another learned potential found from those forms and 32 or more distortions. That search had two rounds, whose starts and forms are counted together, repeats included. The second had more and other distortions, and handed up to twice as many forms to r²SCAN. HSE06 relaxed the lowest of them and further starts, with the charge +2, +1, 0, −1 or −2. Each charge's lowest state was then solved again, in every functional, with a free spin and a search for lower electronic states. A charge counts only if it stays at the defect. Its periodic images are removed by this study's own solution of Komsa and Pasquarello's model, with a Gaussian charge and a fitted dipole between layers of calculated permittivity, lined up at the far atoms. As a check, HSE06 relaxed each state again in a cell of twice the area, without that search. A layer's band edges are calculated apart, in the same functional on a k-mesh, and lined up by the potential at its inner atoms. They are the bulk material's, and lack a thin layer's confinement, though a monolayer's are those of the lone sheet. A crystal's have r²SCAN's shift from spin–orbit coupling, which nothing else has, and a glass's lie in the tails of its bands. No energy has vibrations or temperature.", "known_errors": "Against 10 measured levels of dangling bonds at Si and SiC under SiO₂, HSE06 was 0.58 eV off on average (28% of the gap). That failed our check, as it did no better between like cases than predicting no change. On Si its +1/0 levels were on average 0.31 eV too low (28%), and its 0/−1 levels 0.13 eV too high (12%). On SiC those of a C adatom over a second-layer C, which may not be the measured centre, were 2.01 eV too high (62%). Against 46 measured levels of main-group defects in bulk crystals, placed in the middle of such stacks' channels, HSE06 gave a value for 43, and was 0.13 eV off on average (7% of the gap). That missed our marks, but beat predicting no change between like cases. Against 24 measured levels of transition metals placed likewise, HSE06 was 0.18 eV off on average (13% of the gap). That passed our check. Against 9 measured levels in insulators, which are less surely assigned, HSE06 gave a value for 7, and was 0.54 eV off on average (8% of the insulator's calculated gap), mostly too low. That missed our marks, but beat predicting no change between like cases. Against 36 measured valence offsets at insulators, HSE06 was 0.73 eV off on average (36% of their size), mostly too low. That missed our marks, but beat predicting no change between like cases. HSE06's isotropic hyperfine couplings were a median of 22% from 9 measured ones. That missed our marks, but beat predicting no change between like cases. A 4×4 k-mesh moved r²SCAN's formation energies of seven defects by up to 0.03 eV (about 1%) in a stack on Si that is 12 Å wide, and a Si vacancy's by 0.18 eV (about 5%) in one of 11 Å. The search for forms had one round unless the method says two, and it can miss a lower one, above all in a glass. After one round, a harder search put some charge over 0.1 eV lower in r²SCAN in 18 of 70 random defects, by 0.55 eV on average (19% of those formation energies) and up to 1.3. After two, a third round did so in 8 of 50 others, by 0.47 eV on average (23% of those formation energies) and up to 1.0. A state with fewer than two unpaired electrons had our DFT code's light search for lower electronic states, and its standard one lowered none of 180 such states. In 139 defects, VASP's r²SCAN levels on the same structures differed by 0.02 eV on average (0.8% of the first layer's HSE06 gap).", "notes": ["In HSE06's charge +1 and 0 one of the stack's own H atoms has left its bond (Si1–H111), which makes another defect. Its energy and levels include that reaction.", "In HSE06's charge +1 and 0 the added atom has pushed one of the stack's own over 2 Å away. The place given is the added atom's, and the trap may lie several Å from it.", "At a level outside the gap of Si₀.₇₅Ge₀.₂₅, one of the two charges would in time give its carrier to those bands. It stays at the defect here, since this thin cell's gap is wider or its own atoms hold it."], "conventions": "Edges, levels and orbitals count from each functional's own valence edge of Si₀.₇₅Ge₀.₂₅, where that layer comes nearest to the defect. A formation energy has the Fermi level there, and exchanges atoms with graphite. A solid element has its r²SCAN structure, a dense k-mesh, and no spin unless it's Cr, Mn, Fe, Co or Ni. Atoms keep their numbers in the clean stack. The near atoms' places count from the defect's centre, with z across the layers. Each is at its periodic image nearest that, so a bond may cross the cell's edge. An IAO charge is an atom's charge in our DFT code's intrinsic atomic orbitals. A distortion includes any shift of whole layers against each other, which so small a cell can exaggerate.", "band_edges_eV": {"HSE06": {"Si₀.₇₅Ge₀.₂₅": {"valence": 0.0, "conduction": 0.91}, "amorphous SiO₂": {"valence": -4.39, "conduction": 3.08}}, "HISS": {"Si₀.₇₅Ge₀.₂₅": {"valence": 0.0, "conduction": 1.17}, "amorphous SiO₂": {"valence": -4.91, "conduction": 3.64}}, "TASK": {"Si₀.₇₅Ge₀.₂₅": {"valence": 0.0, "conduction": 0.84}, "amorphous SiO₂": {"valence": -4.13, "conduction": 4.37}}, "r²SCAN": {"Si₀.₇₅Ge₀.₂₅": {"valence": 0.0, "conduction": 0.57}, "amorphous SiO₂": {"valence": -3.77, "conduction": 2.59}}, "G₀W₀ from HSE06, in the bulk crystal, on HSE06's scale, with no like correction to the defect's levels": {"known_error": "G₀W₀'s edges aren't shown to be better than the hybrids'. It has no vertex terms or vibrations, its gap of Si is 1.41 eV, or 26% over the 1.12 measured at room temperature, and a start from r²SCAN made seven crystals' gaps 6 to 15% narrower.", "Si₀.₇₅Ge₀.₂₅": {"valence": -0.55, "conduction": 0.63}}}, "lowest held charges as the Fermi level rises through the gap of Si₀.₇₅Ge₀.₂₅": {"HSE06": ["0"], "HISS": ["+1", "0"], "TASK": ["0"], "r²SCAN": ["0"]}, "charge_transition_levels": [{"charges": "+1/0", "eV": {"HSE06": -0.02, "HISS": 0.23, "TASK": -0.09, "r²SCAN": -0.18}, "against Si₀.₇₅Ge₀.₂₅": {"under the valence edge": ["HSE06", "TASK", "r²SCAN"], "in the gap": ["HISS"]}, "in_HSE06": {"both_charges_can_be_the_lowest": true, "mass_weighted_distortion_angstrom_root_u": 5.0, "from the edges of Si₀.₇₅Ge₀.₂₅, eV": {"over_valence": -0.02, "under_conduction": 0.94}, "from the edges of amorphous SiO₂, eV": {"over_valence": 4.37, "under_conduction": 3.11}, "at the fixed atoms of charge +1": {"vertical_level_eV": 0.27, "relaxation_energy_eV": 0.29}, "eV in a cell of twice the area": -0.06}}, {"charges": "0/−1", "eV": {"HSE06": 1.47, "HISS": 1.58, "TASK": 0.97, "r²SCAN": 1.11}, "against Si₀.₇₅Ge₀.₂₅": {"over the conduction edge": ["HSE06", "HISS", "TASK", "r²SCAN"]}, "in_HSE06": {"both_charges_can_be_the_lowest": true, "mass_weighted_distortion_angstrom_root_u": 6.3, "note": "The two charges differ in their bonds, so the distortion and any relaxation energy include that rebonding, which may have a barrier.", "from the edges of Si₀.₇₅Ge₀.₂₅, eV": {"over_valence": 1.47, "under_conduction": -0.56}, "from the edges of amorphous SiO₂, eV": {"over_valence": 5.86, "under_conduction": 1.61}, "at the fixed atoms of charge −1": {"vertical_level_eV": 0.7, "relaxation_energy_eV": 0.77}, "eV in a cell of twice the area": 1.54}}], "U = E(q+1) + E(q−1) − 2E(q), in eV, by q": {"0": {"HSE06": 1.5, "HISS": 1.36, "TASK": 1.06, "r²SCAN": 1.29}}, "charge_states": [{"charge": "+1", "formation_energy_eV": {"HSE06": 2.24, "HISS": 2.24, "r²SCAN": 2.23}, "in_HSE06": {"net_spin_moment_mu_B": 1, "atoms": [{"atom": "C209", "bonds_angstrom": {"H111": 1.092, "Si1": 1.855, "Si10": 1.875, "Si4": 1.883}, "bond_angles_degrees": [86.4, 105.1, 105.3, 107.5, 107.5, 139.3], "iao_charge": -0.99}, {"atom": "Si10", "bonds_angstrom": {"C209": 1.875, "Si19": 2.291, "Si18": 2.297}, "bond_angles_degrees": [107.6, 117.7, 133.0], "iao_charge": 0.28, "iao_charge_in_the_clean_stack": -0.15}, {"atom": "Si1", "bonds_angstrom": {"O154": 1.59, "C209": 1.855, "Si9": 2.417}, "bond_angles_degrees": [108.5, 113.8, 132.1], "iao_charge": 0.98, "iao_charge_in_the_clean_stack": 0.69}, {"atom": "H111", "bonds_angstrom": {"C209": 1.092}, "iao_charge": 0.21, "iao_charge_in_the_clean_stack": -0.11}, {"atom": "Si4", "bonds_angstrom": {"O161": 1.629, "O205": 1.634, "C209": 1.883, "Si15": 2.475}, "bond_angles_degrees": [101.9, 104.1, 104.7, 112.1, 114.3, 119.7], "iao_charge": 1.33, "iao_charge_in_the_clean_stack": 1.08}], "new_bonds_angstrom": {"Si1–C209": 1.85, "Si4–C209": 1.88, "Si10–C209": 1.88, "H111–C209": 1.09}, "broken_bonds_angstrom": {"Si1–H111": 2.42, "Si4–Si10": 3.03}, "largest_move_of_a_host_atom_angstrom": {"within 5 Å": 2.59, "beyond": 0.2}, "hirshfeld_spins": {"Si10": 0.27, "Si1": 0.25}, "hyperfine_couplings_MHz": [{"atom": "Si1", "isotope": "Si-29", "isotropic": -231.6, "principal_values": [-289.7, -203.7, -201.6]}, {"atom": "Si10", "isotope": "Si-29", "isotropic": -55.6, "principal_values": [-141.3, -13.2, -12.2]}, {"atom": "Si6", "isotope": "Si-29", "isotropic": -43.2, "principal_values": [-55.0, -37.7, -37.1]}, {"atom": "Si28", "isotope": "Si-29", "isotropic": -22.3, "principal_values": [-32.4, -17.5, -16.9]}], "localised_orbitals": [{"eV": 0.23, "spin": "down", "filling": 0.0, "share_on_the_near_atoms": 0.61, "largest_shares": {"Si10": 0.26, "Si1": 0.17, "Si9": 0.04}}], "included_correction_for_periodic_images_eV": 0.04, "near_atoms_angstrom": {"C209": [0.02, -0.02, 0.01], "H111": [0.82, 0.71, -0.15], "Si1": [-1.6, 0.86, -0.16], "Si10": [-0.3, -0.01, 1.86], "Si4": [0.79, -1.69, -0.42], "O161": [1.68, -1.32, -1.73], "O154": [-2.66, 0.1, -1.06], "O205": [-0.34, -2.84, -0.68], "O187": [0.54, 2.84, -1.14], "Si18": [1.24, 1.4, 2.82], "O202": [1.63, 1.09, -2.89], "Si120": [2.58, -0.12, -2.38], "Si19": [-1.69, -1.62, 2.71], "Si133": [0.82, 2.47, -2.71], "Si15": [2.4, -2.73, 1.14], "O155": [3.57, 0.56, -1.3], "Si9": [-2.79, 2.36, 1.32]}}, "change of HSE06's formation energy in a cell of twice the area, eV": 0.04, "higher_forms_without_the_electronic_search": {"r²SCAN": [{"eV_higher": 0.67, "net_spin_moment_mu_B": 1, "new_bonds_angstrom": {"Si3–C209": 1.82, "Si8–C209": 1.84, "Si11–C209": 1.77}, "broken_bonds_angstrom": {"Si3–Si11": 2.84, "Si8–Si11": 2.87}}, {"eV_higher": 1.4, "net_spin_moment_mu_B": 1, "new_bonds_angstrom": {"Si3–Si139": 2.5, "Si3–C209": 1.79, "Si8–C209": 1.79, "Si11–O160": 1.87, "Si11–C209": 1.78, "Si12–O160": 1.77}, "broken_bonds_angstrom": {"Si3–Si12": 3.3, "Si8–Si11": 3.11, "Si139–O160": 3.36}}, {"eV_higher": 3.54, "net_spin_moment_mu_B": 1, "new_bonds_angstrom": {"Si8–C209": 1.85, "Si11–C209": 1.87, "O160–C209": 1.55}, "broken_bonds_angstrom": {"Si8–Si11": 3.18}}]}}, {"charge": "0", "formation_energy_eV": {"HSE06": 2.21, "HISS": 2.47, "r²SCAN": 2.05}, "in_HSE06": {"net_spin_moment_mu_B": 0, "atoms": [{"atom": "C209", "bonds_angstrom": {"H111": 1.093, "Si10": 1.853, "Si4": 1.862, "Si1": 1.928}, "bond_angles_degrees": [88.3, 103.3, 103.6, 104.7, 116.9, 136.4], "iao_charge": -0.98}, {"atom": "Si1", "bonds_angstrom": {"O154": 1.641, "C209": 1.928, "Si9": 2.588}, "bond_angles_degrees": [102.9, 103.9, 109.8], "iao_charge": 0.69, "iao_charge_in_the_clean_stack": 0.69}, {"atom": "H111", "bonds_angstrom": {"C209": 1.093}, "iao_charge": 0.19, "iao_charge_in_the_clean_stack": -0.11}, {"atom": "Si4", "bonds_angstrom": {"O205": 1.64, "O161": 1.642, "C209": 1.862, "Si15": 2.481}, "bond_angles_degrees": [101.8, 102.8, 103.1, 113.1, 113.2, 122.7], "iao_charge": 1.32, "iao_charge_in_the_clean_stack": 1.08}, {"atom": "Si10", "bonds_angstrom": {"C209": 1.853, "Si19": 2.316, "Si18": 2.333}, "bond_angles_degrees": [103.7, 115.6, 122.9], "iao_charge": 0.28, "iao_charge_in_the_clean_stack": -0.15}], "new_bonds_angstrom": {"Si1–C209": 1.93, "Si4–C209": 1.86, "Si10–C209": 1.85, "H111–C209": 1.09}, "broken_bonds_angstrom": {"Si1–H111": 2.43, "Si4–Si10": 3.17}, "largest_move_of_a_host_atom_angstrom": {"within 5 Å": 2.63, "beyond": 0.23}, "included_correction_for_periodic_images_eV": 0.0, "near_atoms_angstrom": {"C209": [0.0, 0.0, 0.0], "H111": [0.83, 0.7, -0.11], "Si10": [-0.62, 0.27, 1.73], "Si4": [0.77, -1.65, -0.37], "Si1": [-1.52, 1.0, -0.63], "O161": [1.69, -1.31, -1.69], "O154": [-2.61, -0.15, -1.05], "O205": [-0.33, -2.83, -0.64], "O187": [0.65, 2.87, -1.16], "Si18": [1.14, 1.4, 2.77], "Si120": [2.61, -0.14, -2.33], "Si19": [-1.7, -1.54, 2.69], "O202": [1.71, 1.09, -2.91], "Si9": [-2.67, 2.2, 1.35], "Si133": [0.92, 2.49, -2.72], "Si15": [2.4, -2.74, 1.15], "O155": [3.6, 0.56, -1.26]}}, "change of HSE06's formation energy in a cell of twice the area, eV": 0.0, "higher_forms_without_the_electronic_search": {"r²SCAN": [{"eV_higher": 0.07, "net_spin_moment_mu_B": 0, "new_bonds_angstrom": {"Si1–C209": 1.9, "Si4–C209": 1.85, "Si10–C209": 1.91, "H111–C209": 1.09}, "broken_bonds_angstrom": {"Si1–H111": 2.51, "Si4–Si10": 3.07}}, {"eV_higher": 0.46, "net_spin_moment_mu_B": 0, "new_bonds_angstrom": {"Si1–C209": 1.78, "Si4–C209": 1.79, "Si10–C209": 1.77}, "broken_bonds_angstrom": {"Si4–Si10": 2.95}}, {"eV_higher": 0.62, "net_spin_moment_mu_B": 0, "new_bonds_angstrom": {"Si3–C209": 1.78, "Si8–C209": 1.81, "Si11–C209": 1.76}, "broken_bonds_angstrom": {"Si3–Si11": 2.81, "Si8–Si11": 2.78}}, {"eV_higher": 1.54, "net_spin_moment_mu_B": 0, "new_bonds_angstrom": {"Si3–Si139": 2.48, "Si3–C209": 1.79, "Si8–C209": 1.8, "Si11–C209": 1.75, "Si12–O160": 1.65}, "broken_bonds_angstrom": {"Si3–Si11": 2.82, "Si3–Si12": 3.23, "Si8–Si11": 2.83, "Si139–O160": 3.09}}, {"eV_higher": 1.89, "net_spin_moment_mu_B": 0, "new_bonds_angstrom": {"Si3–C209": 1.93, "Si4–C209": 1.94, "O205–C209": 1.22}, "broken_bonds_angstrom": {"Si3–O205": 2.61, "Si4–O205": 2.65}}, {"eV_higher": 2.02, "net_spin_moment_mu_B": 0, "new_bonds_angstrom": {"Si1–C209": 1.95, "Si129–C209": 1.88, "O154–C209": 1.23}, "broken_bonds_angstrom": {"Si1–O154": 2.63, "Si129–O154": 2.65}}]}}, {"charge": "−1", "formation_energy_eV": {"HSE06": 3.68, "HISS": 4.05, "r²SCAN": 3.16}, "in_HSE06": {"net_spin_moment_mu_B": 1, "atoms": [{"atom": "C209", "bonds_angstrom": {"Si4": 1.778, "Si10": 1.782, "Si1": 1.789}, "bond_angles_degrees": [99.6, 107.6, 143.8], "iao_charge": -1.23}, {"atom": "Si10", "bonds_angstrom": {"C209": 1.782, "Si18": 2.29, "Si19": 2.3}, "bond_angles_degrees": [115.3, 115.9, 126.4], "iao_charge": 0.34, "iao_charge_in_the_clean_stack": -0.15}, {"atom": "Si1", "bonds_angstrom": {"H111": 1.472, "O154": 1.646, "C209": 1.789, "Si9": 2.481}, "bond_angles_degrees": [98.5, 98.9, 102.2, 112.0, 118.6, 123.1], "iao_charge": 0.97, "iao_charge_in_the_clean_stack": 0.69}, {"atom": "Si4", "bonds_angstrom": {"O161": 1.652, "O205": 1.666, "C209": 1.778, "Si15": 2.52}, "bond_angles_degrees": [98.1, 101.9, 108.8, 110.2, 115.8, 120.5], "iao_charge": 1.3, "iao_charge_in_the_clean_stack": 1.08}], "new_bonds_angstrom": {"Si1–C209": 1.79, "Si4–C209": 1.78, "Si10–C209": 1.78}, "broken_bonds_angstrom": {"Si1–Si10": 2.88, "Si4–Si10": 2.72}, "largest_move_of_a_host_atom_angstrom": {"within 5 Å": 0.58, "beyond": 0.28}, "hirshfeld_spins": {"Si10": 0.36}, "hyperfine_couplings_MHz": [{"atom": "Si10", "isotope": "Si-29", "isotropic": -102.0, "principal_values": [-205.7, -50.2, -50.1]}, {"atom": "Si7", "isotope": "Si-29", "isotropic": -59.9, "principal_values": [-70.3, -55.1, -54.4]}, {"atom": "Si4", "isotope": "Si-29", "isotropic": -65.5, "principal_values": [-66.6, -65.8, -64.1]}, {"atom": "Si15", "isotope": "Si-29", "isotropic": -41.4, "principal_values": [-45.6, -42.0, -36.6]}], "localised_orbitals": [{"eV": -0.13, "spin": "up", "filling": 1.0, "share_on_the_near_atoms": 0.67, "largest_shares": {"C209": 0.35, "Si19": 0.07, "Si10": 0.06, "Si18": 0.06}}, {"eV": -0.1, "spin": "down", "filling": 1.0, "share_on_the_near_atoms": 0.64, "largest_shares": {"C209": 0.33, "Si19": 0.07, "Si10": 0.06, "Si18": 0.06}}, {"eV": 0.75, "spin": "up", "filling": 1.0, "share_on_the_near_atoms": 0.56, "largest_shares": {"Si10": 0.31, "Si15": 0.05}}], "included_correction_for_periodic_images_eV": 0.03, "near_atoms_angstrom": {"C209": [-0.18, -0.13, -0.02], "Si10": [-0.07, -0.25, 1.76], "Si4": [0.7, -1.61, -0.46], "Si1": [-1.61, 0.88, -0.41], "O161": [1.65, -1.33, -1.79], "H111": [-1.49, 1.88, -1.48], "O154": [-2.88, -0.03, -0.92], "O205": [-0.24, -2.95, -0.75], "O187": [0.64, 2.9, -1.2], "Si18": [1.22, 1.33, 2.79], "Si120": [2.59, -0.14, -2.34], "Si19": [-1.68, -1.56, 2.75], "O202": [1.74, 1.12, -2.94], "Si15": [2.34, -2.66, 1.14], "Si9": [-2.78, 2.27, 1.28], "Si133": [0.94, 2.5, -2.74], "O155": [3.58, 0.52, -1.25]}}, "change of HSE06's formation energy in a cell of twice the area, eV": 0.07, "higher_forms_without_the_electronic_search": {"r²SCAN": [{"eV_higher": 0.05, "net_spin_moment_mu_B": 1, "new_bonds_angstrom": {"Si3–C209": 1.77, "Si8–C209": 1.8, "Si11–C209": 1.78}, "broken_bonds_angstrom": {"Si3–Si11": 2.88, "Si8–Si11": 2.72}}, {"eV_higher": 0.9, "net_spin_moment_mu_B": 1, "new_bonds_angstrom": {"Si3–Si139": 2.46, "Si3–C209": 1.77, "Si8–C209": 1.79, "Si11–C209": 1.78, "Si12–O160": 1.64}, "broken_bonds_angstrom": {"Si3–Si11": 2.91, "Si3–Si12": 3.22, "Si8–Si11": 2.75, "Si139–O160": 3.0}}, {"eV_higher": 2.06, "net_spin_moment_mu_B": 1, "new_bonds_angstrom": {"Si1–C209": 1.85, "Si129–C209": 1.82, "O154–C209": 1.31}, "broken_bonds_angstrom": {"Si1–O154": 2.66, "Si129–O154": 2.53}}]}}], "charges_tried_and_not_held": {"HSE06": {"+2": "a hole lay in the stack's own filled states, wholly or in part", "−2": "an electron lay in the stack's own empty states, wholly or in part"}, "r²SCAN": {"+2": "a hole lay in the stack's own filled states, wholly or in part", "−2": "an electron lay in the stack's own empty states, wholly or in part"}}, "agreement_of_the_functionals": {"formation_energies_of_one_sign": "3 of 3"}, "run_times": ["r²SCAN relaxation in our DFT code (208 atoms): 37 s on 16 vCPUs (AMD EPYC).", "search of the defect's forms with the learned potential PET-MAD, 2 runs (209 atoms): 494 to 575 s each on 16 vCPUs (AMD EPYC).", "r²SCAN single point with a search for lower states in our DFT code (208 atoms): 97 s on 16 vCPUs (AMD EPYC).", "r²SCAN rough single points on the proposed forms in our DFT code, 6 runs (209 atoms): 46 to 99 s each on 16 vCPUs (AMD EPYC 9755, Intel Xeon 6975P-C).", "r²SCAN relaxation in our DFT code, 35 runs (208 to 209 atoms): 11 to 27 s each on one H100.", "relaxations with a learned potential, and not DFT, 6 runs (209 atoms): 5 to 17 s each on one shared H100.", "r²SCAN single point with a search for lower states in our DFT code, 5 runs (209 atoms): 10 to 21 s each on one H100.", "HSE06 relaxation in our DFT code (208 atoms): 221 s on 16 vCPUs (AMD EPYC).", "HSE06 single point with a search for lower states in our DFT code, 8 runs (208 to 209 atoms): 30 to 64 s each on one H100.", "HSE06 relaxation in our DFT code, 8 runs (209 to 417 atoms): 15 to 65 s each on one H100.", "HISS single point with a search for lower states in our DFT code, 3 runs (209 atoms): 44 to 60 s each on one H100.", "HISS single point with a search for lower states in our DFT code (208 atoms): 58 s on one H200.", "TASK single point with a search for lower states in our DFT code, 3 runs (209 atoms): 13 to 15 s each on one H100.", "TASK single point with a search for lower states in our DFT code (208 atoms): 91 s on 16 vCPUs (AMD EPYC).", "HSE06 relaxation in our DFT code (416 atoms): 40 s on one H200."]}